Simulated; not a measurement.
{"formula": "SiO2", "space_group": "P4_12_12", "property": "core-level binding energy in X-ray photoemission", "of": {"line": "Si 2p3/2"}, "method": {"name": "HSE06 without the valence electrons' spin–orbit coupling, with a core electron taken out of one atom in a supercell of 48 atoms, and the valence electrons relaxed (ΔSCF)", "program": "dft", "known_error": "In our tests without moments, this calculation in HSE06 missed 25 measured lines of B to Ti by 0.45 eV on average, mostly on the low side."}, "notes": ["The hole leaves the supercell charged. The DFT code adds 1.07 eV for its periodic images, with the electrons' permittivity of 2.2 that it gives in r²SCAN.", "Counted from the valence band's top, an energy tells as much of that top as of the atom's charge, and a spectrum that is counted from the Fermi level would lie higher.", "The energies are the calculation's own, with no measured line to set their scale. In the supercell, the DFT code's search for a lower state of the electrons was off. Satellites, vibrations and surfaces are left out.", "The remaining notes are on the crystal's structure and ground state.", "A real form can lie above another if it is made at high pressure or temperature. DFT can also misrank two forms, as r²SCAN puts rutile above anatase, and hcp Co above bcc.", "The gap in r²SCAN is typically 20 to 30% too narrow, by our tests."], "caution": "The crystal's structure or ground state is in some doubt; see the notes after the results.", "values": {"binding_energy_from_the_valence_band_top_eV": 99.1, "counted_from": "the valence band's top"}, "structure": {"cell": {"a": 4.984, "c": 6.926}, "sites": [["Si", "4a", 0.1982, 0.1982, 0], ["O", "8b", 0.1081, 0.7616, 0.4309]], "relaxed_in": "r²SCAN", "starting_structure": "a measured one from the Crystallography Open Database"}, "ground_state": {"method": "r²SCAN", "program": "dft", "energy_above_hull_meV_per_atom": 7, "magnetic_order": "none"}, "notes_on_the_results": {"notes": ["The same calculation in plain r²SCAN gives 101.69 eV. Part of that difference is the core's own, and alike in all of the element's crystals.", "The remaining notes are on the crystal's structure and ground state.", "The crystal lies 7 meV per atom above another structure of this formula, a measured one (COD 9005017) in space group P3_221."]}, "run_times": {"this_property": ["HSE06 single point (12 atoms, 32 k-points): 12 s on 16 vCPUs (AMD EPYC).", "r²SCAN DFPT permittivity and Born charges with their ground state (12 atoms, 64 k-points, 64-point k-mesh for the density and further k-points of its own for the field's response): 3 s on 16 vCPUs (AMD EPYC).", "pydefect, image-charge correction: 1 s on 4 vCPUs (Intel Xeon).", "HSE06 ΔSCF core-level binding energy from a ground state and a spin-polarised core-hole run (48 atoms, 2×2×2 k-mesh): 11 min on 16 vCPUs (AMD EPYC).", "r²SCAN single point (12 atoms, 32 k-points): 6 s on 4 vCPUs (AMD EPYC).", "r²SCAN ΔSCF core-level binding energy from a ground state and a spin-polarised core-hole run (48 atoms, 2×2×2 k-mesh): 25 s on 16 vCPUs (AMD EPYC).", "Together these used 3.0 vCPU-hours."]}}